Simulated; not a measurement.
{"formula": "LuPd3", "space_group": "Pm-3m", "property": "relaxed structure and ground state", "method": {"name": "revPBE", "program": "dft", "in_general": "The crystal is relaxed with density functional theory in a plane-wave PAW code, using revPBE, a GGA functional, with spin. DFT starts from a learned potential's guess (PET-MAD or PET-OMat) where that lies near the starting structure, and from the starting structure too where the guess goes far. A few collinear magnetic orders are tried wherever a moment survives, and the relaxation keeps the starting symmetry unless such an order lowers it. All this is at 0 K, for perfectly ordered crystals, without zero-point energy, spin–orbit coupling, a Hubbard U or long-range dispersion forces."}, "structure": {"cell": {"a": 4.119}, "sites": [["Lu", "1a", 0, 0, 0], ["Pd", "3c", 0, 0.5, 0.5]], "relaxed_in": "revPBE", "starting_structure": "a measured one from the Crystallography Open Database", "before_relaxation": {"space_group": "Pm-3m", "cell": {"a": 4.029}, "sites": [["Lu", "1a", 0, 0, 0], ["Pd", "3c", 0, 0.5, 0.5]]}}, "values": {"volume_Å3_per_atom": 17.47, "density_g_per_cm3": 11.74, "formation_energy_eV_per_atom": -0.865, "band_gap_eV": 0.0, "magnetic_order": "none"}, "measured": ["Measured at an unlisted temperature: a = 4.029 Å (Erdmann and Keller, Journal of Solid State Chemistry 7, 40, 1973; COD 1523562). The relaxed volume is 6.8% larger."], "notes_on_the_results": {"notes": ["Relaxed LuPd₃: space group Pm-3m, 4 atoms in the primitive cell, 17.47 Å³ per atom, 11.74 g/cm³", "Neighbours: Lu has 12 Pd at 2.91 Å [cuboctahedron]. Pd has 4 Lu at 2.91 Å and 8 Pd at 2.91 Å [cuboctahedron].", "Formation energy: −0.865 eV per atom, from hcp Lu (space group P6_3/mmc) and fcc Pd (space group Fm-3m, ferromagnetic in revPBE, unlike the real metal).", "Magnetism: no moments. No lower state came from starting with parallel spins.", "Band gap (revPBE): none, so it is a metal. The density of states at the Fermi level, averaged over about 0.1 eV, is 0.58 per eV per atom."]}, "run_times": {"this_calculation": ["revPBE single point, 4 runs (4 atoms): from 3 s (128 k-points, spin-polarised) to 4 s (500 k-points, spin-polarised, light settings) on 4 vCPUs (AMD EPYC), summing to 13 s.", "revPBE relaxation, 2 runs (4 atoms, 4 steps): 4 s (9×9×9 k-mesh) and 8 s (3,456 k-points) on 4 vCPUs (AMD EPYC).", "revPBE single point with band energies (4 atoms, 686 k-points, bands at 118 k-points): 5 s on 4 vCPUs (AMD EPYC).", "Together these used 2.0 vCPU-minutes."]}}